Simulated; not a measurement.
{"formula": "Ge2Te2S", "space_group": "Cmc2_1", "property": "orbital make-up of the electronic states", "method": {"name": "r²SCAN+rVV10, with Löwdin's projections of the states", "program": "our DFT code", "known_error": "In our tests on 61 crystals, our DFT code and VASP agreed within 0.05 eV on a centre and 1 point on a share nine times in ten, but another choice of orbitals often changes a share by 10 to 60% of itself, and typically moves a centre by 0.1 eV, or by 0.3 for an early metal's d and 0.7 for a metal's p."}, "notes": ["Our DFT code projects the states on free atoms' orbitals, made orthogonal by Löwdin's method, and our own script averages over energy, so counts and shares are approximate.", "A shell's centre is the mean energy of the middle 80% of its filled states, over all its element's atoms, and its marks are the means around their 10% and 90% points. Its count includes its share of the bonds, so a formally empty shell has one too.", "Energies are from the Fermi level, and states are counted down to −17 eV. A shell may have gaps between its marks, so its centre is a mean and needn't be a level. Weight in a distant band can pull a mark far out, and the centre too.", "Densities of states are of both spins, and are converged to about 5%, except beside narrow peaks and in dips. Those at the Fermi level are averaged over about 0.1 eV, so beside a steep edge they take in its tail.", "The rest of the states lies in shells that aren't named, such as most elements' outer s, or in no orbital, as between the atoms.", "These states are calculated without spin–orbit coupling, which would split Te 5p."], "values": {"filled_shells": {"Ge 4s": {"electrons_per_atom": 1.8, "centre_eV": -7.4, "lower_mark_eV": -12.2, "upper_mark_eV": -1.1}, "Ge 4p": {"electrons_per_atom": 2.2, "centre_eV": null, "lower_mark_eV": null, "upper_mark_eV": -1.3}, "Te 5s": {"electrons_per_atom": 1.8, "centre_eV": -11.24, "lower_mark_eV": -12.7, "upper_mark_eV": -6.1}, "Te 5p": {"electrons_per_atom": 4.0, "centre_eV": -2.87, "lower_mark_eV": -6.7, "upper_mark_eV": -0.6}, "S 3p": {"electrons_per_atom": 4.5, "centre_eV": -3.54, "lower_mark_eV": -7.4, "upper_mark_eV": -1.1}}, "states_at_the_fermi_level_per_eV_per_atom": 0.38, "mean_states_per_eV_per_atom_in_ranges_from_the_fermi_level": {"−1.5 to 0 eV": 0.51, "−0.3 to 0 eV": 0.49, "0 to 0.3 eV": 0.36, "0 to 1.5 eV": 0.18}, "shares_at_the_fermi_level_percent": {"Te 5p": 57, "Ge 4s": 17, "Ge 4p": 11, "S 3p": 10, "Te 5s": 2, "the rest": 3}, "states_at_the_fermi_level_per_eV_per_atom_of_its_element": {"Ge 4s": 0.16, "Ge 4p": 0.11, "Te 5s": 0.017, "Te 5p": 0.54, "S 3p": 0.2}}, "structure": {"cell": {"a": 3.871, "b": 22.882, "c": 5.78}, "sites": [["Ge", "4a", 0, 0.1069, 0], ["Ge", "4a", 0, 0.3098, 0.083], ["Te", "4a", 0, 0.2991, 0.6014], ["Te", "4a", 0, 0.485, 0.4793], ["S", "4a", 0, 0.1199, 0.5978]], "relaxed_in": "r²SCAN+rVV10", "starting_structure": "a calculated one from the Alexandria database"}, "ground_state": {"method": "r²SCAN+rVV10", "program": "our DFT code", "energy_above_hull_meV_per_atom": 102, "magnetic_order": "none"}, "notes_on_the_results": {"notes": ["Part of Ge 4p lies far down, among the s bands, which pull its lower mark down to −12.2 eV, and can pull its centre too, which comes out at −4.40 eV, so neither is given as a value.", "Within 1.5 eV of the Fermi level the density of states, per eV and atom and averaged over about 0.1 eV, is highest (0.60) at −0.30 eV. Within 1.5 eV of the Fermi level it is lowest (0.058) at +1.15 eV."]}, "run_times": {"this_property": ["Our DFT code, r²SCAN+rVV10 single point with density of states (10 atoms, 486 k-points, 3,468-point k-mesh for the density of states): 1.9 min on 16 vCPUs (AMD EPYC)."]}}